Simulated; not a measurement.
{"formula": "InSbO4", "space_group": "I4_1md", "property": "orbital make-up of the electronic states", "method": {"name": "r²SCAN, with Löwdin's projections of the states", "program": "our DFT code", "known_error": "In our tests on 61 crystals, our DFT code and VASP agreed within 0.05 eV on a centre and 1 point on a share nine times in ten, but another choice of orbitals often changes a share by 10 to 60% of itself, and typically moves a centre by 0.1 eV, or by 0.3 for an early metal's d and 0.7 for a metal's p."}, "notes": ["Our DFT code projects the states on free atoms' orbitals, made orthogonal by Löwdin's method, and our own script averages over energy, so counts and shares are approximate.", "A shell's centre is the mean energy of the middle 80% of its filled states, over all its element's atoms, and its marks are the means around their 10% and 90% points. Its count includes its share of the bonds, so a formally empty shell has one too.", "What a shell has below the lowest energy that is counted, as in the 2s bands of N, O and F, is left out, so its count can be short.", "Energies are from the valence-band top, and states are counted down to −12 eV, or −17 for In 5s and Sb 5s. A shell may have gaps between its marks, so its centre is a mean and needn't be a level. Weight in a distant band can pull a mark far out, and the centre too.", "The shares of the highest filled and the lowest empty state are means over any states that are degenerate with them. Those within 0.3 eV can differ, since a flatter band nearby can outweigh that state.", "The rest of the states lies in shells that aren't named, such as most elements' outer s, or in no orbital, as between the atoms.", "These states are calculated without spin–orbit coupling, which would split In 5p and Sb 5p.", "The remaining notes are on the crystal's structure and ground state.", "The gap of an oxide of Zn, Cd, In or tetravalent Sn in r²SCAN is often half the real one."], "values": {"filled_shells": {"In 5s": {"electrons_per_atom": 0.5, "centre_eV": -5.15, "lower_mark_eV": -7.1, "upper_mark_eV": -3.2}, "In 5p": {"electrons_per_atom": 0.7, "centre_eV": -3.33, "lower_mark_eV": -5.2, "upper_mark_eV": -1.6}, "Sb 5s": {"electrons_per_atom": 0.7, "centre_eV": -8.25, "lower_mark_eV": -9.7, "upper_mark_eV": -6.0}, "Sb 5p": {"electrons_per_atom": 1.1, "centre_eV": -4.71, "lower_mark_eV": -6.7, "upper_mark_eV": -2.9}, "O 2p": {"electrons_per_atom": 5.0, "centre_eV": -2.47, "lower_mark_eV": -5.8, "upper_mark_eV": -0.6}}, "shares_within_0.3_eV_of_the_valence_band_top_percent": {"O 2p": 97, "the rest": 2}, "shares_within_0.3_eV_of_the_conduction_band_bottom_percent": {"Sb 5s": 35, "O 2p": 18, "In 5s": 18, "Sb 5p": 3, "In 5p": 1, "the rest": 24}, "shares_of_the_highest_filled_state_percent": {"O 2p": 99, "the rest": 1}, "shares_of_the_lowest_empty_state_percent": {"Sb 5s": 37, "In 5s": 21, "O 2p": 13, "Sb 5p": 3, "In 5p": 1, "the rest": 26}}, "structure": {"cell": {"a": 6.745, "c": 6.471}, "sites": [["In", "4a", 0, 0, 0], ["Sb", "4a", 0, 0, 0.4865], ["O", "8b", 0, 0.1925, 0.2645], ["O", "8b", 0, 0.1928, 0.7264]], "relaxed_in": "r²SCAN", "starting_structure": "a calculated one from the Open Quantum Materials Database"}, "ground_state": {"method": "r²SCAN", "program": "our DFT code", "energy_above_hull_meV_per_atom": 39, "magnetic_order": "none"}, "notes_on_the_results": {"notes": ["The remaining notes are on the crystal's structure and ground state.", "The crystal lies 39 meV per atom above another structure of this formula, one from Alexandria in space group P2_1/c."]}, "run_times": {"this_property": ["Our DFT code, r²SCAN single point with density of states (12 atoms, 6×6×6 k-mesh, 12×12×12 k-mesh for the density of states): 21 s on 16 vCPUs (AMD EPYC)."]}}